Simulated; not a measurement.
{"formula": "Mg6Bi2PN", "space_group": "Fm-3m", "property": "surface energy and band edges", "of": {"face": "(1 0 0)", "terminations": ["Mg4PN, with Mg at 2.13 Å beneath it as cut", "Mg, with 2 Bi at 0.19 Å beneath it as cut"]}, "method": {"name": "r²SCAN on a slab", "program": "dft"}, "notes": ["The cut breaks 18.6 Mg–Bi (3.28 Å), 2.3 Mg–N (2.13 Å) and 2.3 Mg–P (2.50 Å) bonds per nm², for the two new faces together.", "The slab's two sides differ, so its energy and stress are their means, and any pair of numbers is in the order of the terminations.", "The slab is bare and stoichiometric. A learned potential (PET-OMat) chose its cut.", "The values leave out spin–orbit coupling.", "The remaining notes are on the crystal's structure and ground state.", "The ground state's two gaps alone don't show whether spin–orbit coupling has inverted the bands.", "Without spin–orbit coupling, the gap in r²SCAN of a compound of Pb, Bi or Po can be far wider than the real one, as it is in PbTe and Bi₂Te₃.", "With spin–orbit coupling a gap in r²SCAN is usually too narrow, unless the bands are inverted, so it needn't be nearer the real one than the gap without."], "caution": "Some of these results are doubtful; see the notes after them.", "values": {"mean_surface_energy_J_per_m2": null, "ionisation_energy_eV": null, "electron_affinity_eV": null}, "structure": {"cell": {"a": 9.273}, "sites": [["Mg", "24e", 0.27, 0, 0], ["Bi", "8c", 0.25, 0.25, 0.25], ["P", "4a", 0, 0, 0], ["N", "4b", 0.5, 0.5, 0.5]], "relaxed_in": "r²SCAN", "starting_structure": "a calculated one from the Materials Project", "slab": {"atoms": 50, "thickness_A": 23.2, "surface_cell": {"a": 6.56, "b": 6.56, "gamma": 90.0}}}, "ground_state": {"method": "r²SCAN", "program": "dft", "energy_above_hull_meV_per_atom": 35, "magnetic_order": "none"}, "notes_on_the_results": {"notes": ["As cut, the slab seems to have an electric field inside, from a polar cut or from charge that passes between its sides, and it wasn't relaxed. Another termination of this face needn't have one. Such a field tilts a slab's levels, and makes its energy depend on its thickness. So its figures are unreliable, and none is given as a value."], "on_the_method": {"known_error": "None applies, since it gives no value."}}, "run_times": {"this_property": ["The learned potential PET-OMat, first guess at the structure, which DFT may not use (10 atoms): 8 s on 4 vCPUs (Intel Xeon).", "The learned potential PET-OMat, screening and relaxations of candidate slabs, 3 runs (at most 128 atoms): from 1.9 min (1 face) to 6.2 min (7 faces) on 16 vCPUs, summing to 10 min.", "r²SCAN single point, 13 runs: from 18 s (40 atoms, 20 k-points, cell with vacuum) to 2.1 min (80 atoms, 45 k-points, cell with vacuum) on 16 vCPUs, summing to 12 min.", "r²SCAN single point, 4 runs (10 atoms): from 8 s (200 k-points) to 2.0 min (1,080 k-points) on 4 vCPUs (AMD EPYC), summing to 2.9 min.", "r²SCAN relaxation in a fixed cell, 9 runs (cell with vacuum): from 30 s (60 atoms, 12 k-points, 7 steps) to 2.5 min (80 atoms, 24 k-points, 8 steps) on 16 vCPUs (AMD EPYC), summing to 9.8 min.", "r²SCAN single point with band energies, 3 runs (cell with vacuum): from 74 s (60 atoms, 54 k-points, bands at 14 k-points) to 7.3 min (100 atoms, 36 k-points, bands at 12 k-points) on 16 vCPUs, summing to 11 min.", "r²SCAN single point with band energies, 2 runs (10 atoms, bands at 1 k-point): 3 s (4×4×4 k-mesh) and 3 s (5×5×5 k-mesh) on 4 vCPUs (AMD EPYC).", "HSE06 single point with band energies (10 atoms, 4×4×4 k-mesh, bands at 1 k-point): 20 s on 16 vCPUs (AMD EPYC).", "HSE06 single point, 3 runs (cell with vacuum): from 3.1 min (40 atoms, 12 k-points) to 7.8 min (60 atoms, 9 k-points) on 16 vCPUs, summing to 15 min.", "Together these used 15 vCPU-hours.", "These runs were for 4 cuts of its faces together."]}}